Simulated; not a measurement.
{"material": "amorphous SiO₂/largely crystalline HfO₂ with an oxide layer of 50% Mo and 50% Zr", "family": "dipole layers between amorphous silica and largely crystalline hafnia", "design": {"dopant": "Zr", "codopant": "Mo", "share": 50}, "added_cations_1e14_per_cm2": {"Mo": 3.63, "Zr": 3.63}, "method": "Learned potentials made this structure. NEP89 quenched the two films, and PET-MAD relaxed them, and then, with every mass set to 25 u, melted the middle of the stack at 5000 K, held it at 3200 K for 4.5 ps, cooled it to 1400 K in 9 ps and then to 100 K, and relaxed it. r²SCAN at 500 eV (PAW, Γ point, dipole correction) then relaxed it for up to 12 steps, towards 0.12 eV/Å. Atoms tagged 0 stayed where the potentials put them, and those tagged 2 moved as one body. The undoped stacks' and crystalline oxides' values were calculated beforehand in the DFT code, with the same PAW files. A threshold shift is the vacuum step of a blank, which is the same stack with a layer of HfO₂, less this stack's.", "check_against_measurements": "This method missed its check: for six elements, differences between mean shifts were 0.32 V off, where 0.25 was allowed and predicting no change gives 0.44. That supports a large change's direction, and not its size. The other quantities are unchecked. No measured shift was compared for Mo. No measured shift was compared for Zr.", "limits": "There is no silicon channel, gate metal or fixed charge, and the layer was put at the interface by hand. The potentials have no explicit long-range electrostatics. PET-MAD's energies favour large dipoles more than r²SCAN's do, so it probably exaggerates differences between layers. The slab's free faces can set its gap. The melt's height is fixed by an assumed volume for each oxide, which the added thickness mostly repeats.", "note": "This is one small glass. Its step scatters from glass to glass by 0.6 to 1.2 V, depending on the layer, so only the mean of many is a prediction. A state's shares are as the DFT code divides it among the atoms, and another division would give other shares.", "zero_of_the_shifts": "The blank only adds HfO₂ to HfO₂, which should shift nothing, yet its vacuum step lies 0.26 ± 0.05 V from that of the stack with no layer, for an unknown cause. So the zero of these shifts is unsure by about that much, and those from the blank were mostly more negative than the measured ones. This layer's mean shift is negative from the blank and positive from the stack with no layer, so the calculation doesn't show which way it moves a threshold.", "threshold_shift_of_all_cells_V": {"mean": -0.153, "standard_error": 0.071, "cells": 123, "mean_from_the_stack_with_no_layer": 0.115}, "r2SCAN": {"vacuum_step_hafnia_less_silica_eV": -2.004, "slab_gap_eV": 2.155, "highest_filled_state_shares": {"O": 0.96, "Si": 0.04, "Hf": 0.0, "Mo": 0.0, "Zr": 0.0}, "lowest_empty_state_shares": {"O": 0.36, "Si": 0.0, "Hf": 0.02, "Mo": 0.6, "Zr": 0.02}, "threshold_shift_V": 1.12, "largest_force_left_eV_per_angstrom": 0.808, "dopants": {"Mo": {"effective_coordination_number": 4.01, "oxygen_bond_angstrom": 1.79, "share_of_its_oxygens_on_Si": 0.0, "share_of_its_oxygens_on_Hf": 0.5}, "Zr": {"effective_coordination_number": 5.1, "oxygen_bond_angstrom": 2.059, "share_of_its_oxygens_on_Si": 0.2, "share_of_its_oxygens_on_Hf": 0.55}}, "Si_O_Si_bridges": 46, "oxygens_on_one_Si": 4, "O_O_bonds": 0}, "structure_from_the_learned_potentials": {"cell_angstrom": [10.5, 10.5, 30.0], "elements": "O Si O O O O Si O O O Si O O Si O O Si Si Si O O Si O O O Si Si O Si O O O Si O O Si Si O O Si O Si O Si O O O O Si Si O O Si O O Si O O Si O O O O O O O Si O O O Si O O O Hf O O O O O Hf O O Hf O O Hf O O O Hf O O O Hf O O O Hf O Hf O O O O O O O O O O O Hf O O Hf Hf Hf O O Hf O O Hf Hf Hf Hf Hf Hf Hf O O O Hf Hf Hf O O O O O O Hf O O O O O Mo O O O O O Zr O O Zr Mo Zr O O Mo O O Zr O O Mo O O O", "tags": "0100100010110011011101001011001101001001100010000001001000010111011011111122122211121122122121122121112221121222221121222221212221111111211112121111111111111111111111111111", "positions_angstrom": [[7.891, 5.193, 6.374], [9.847, 1.592, 11.118], [6.822, 0.282, 8.104], [1.609, 0.13, 8.055], [2.229, 1.462, 10.059], [0.536, 1.276, 5.933], [8.693, 3.921, 7.038], [8.406, 7.182, 8.076], [3.048, 6.487, 12.829], [0.491, 7.145, 7.968], [8.453, 3.695, 10.082], [7.906, 2.155, 9.806], [2.058, 3.404, 5.424], [9.74, 7.282, 9.014], [10.157, 6.213, 10.218], [7.116, 9.3, 10.153], [4.563, 2.6, 8.313], [2.918, 7.693, 11.726], [3.666, 3.907, 10.839], [7.382, 4.69, 10.703], [5.439, 8.671, 7.808], [10.386, 7.477, 11.298], [3.94, 5.146, 5.286], [1.858, 6.798, 5.695], [2.99, 4.966, 9.814], [4.308, 0.776, 5.984], [6.045, 5.548, 10.992], [1.33, 8.051, 11.738], [6.03, 9.64, 8.958], [7.02, 7.79, 5.901], [5.975, 0.297, 11.964], [3.41, 0.788, 12.135], [7.302, 1.797, 8.37], [9.791, 8.516, 10.11], [4.41, 7.724, 5.54], [0.564, 7.515, 6.372], [7.401, 10.084, 11.599], [9.622, 7.086, 5.744], [4.414, 2.258, 5.236], [2.196, 1.709, 11.641], [8.701, 0.568, 11.614], [1.221, 1.483, 8.857], [6.127, 2.892, 8.411], [3.434, 6.524, 6.022], [4.909, 4.561, 11.642], [3.928, 3.719, 7.358], [5.436, 10.142, 5.627], [4.317, 1.161, 7.576], [8.194, 6.815, 6.495], [3.628, 3.622, 5.77], [8.135, 2.38, 7.086], [6.878, 3.094, 15.877], [0.884, 2.815, 6.354], [3.536, 6.479, 7.632], [10.267, 1.337, 9.537], [1.424, 10.497, 6.433], [8.848, 4.271, 8.599], [2.868, 0.084, 5.696], [5.616, 8.594, 6.191], [9.558, 3.225, 11.184], [0.703, 9.109, 6.114], [6.424, 6.699, 12.023], [2.606, 3.274, 11.894], [4.716, 10.113, 9.856], [10.112, 3.799, 6.265], [4.221, 2.74, 9.87], [3.792, 6.253, 9.216], [1.507, 2.741, 7.87], [5.387, 6.059, 9.568], [7.652, 9.097, 12.838], [4.509, 10.274, 11.489], [3.242, 7.444, 10.147], [6.378, 0.396, 17.279], [7.755, 3.073, 18.639], [10.13, 0.642, 23.235], [8.382, 10.025, 22.948], [10.17, 0.889, 21.133], [6.63, 9.703, 24.76], [8.381, 7.302, 22.756], [8.378, 2.052, 22.749], [8.278, 7.24, 17.328], [1.527, 4.609, 15.21], [6.445, 5.489, 17.075], [4.879, 8.556, 24.337], [10.146, 6.14, 21.12], [9.593, 3.924, 16.688], [1.379, 8.558, 24.341], [1.379, 4.779, 22.951], [8.396, 0.539, 19.317], [4.879, 10.026, 22.945], [8.379, 3.303, 24.335], [6.676, 3.441, 20.824], [8.38, 4.777, 22.948], [6.65, 6.102, 21.056], [8.532, 7.345, 20.563], [3.131, 2.011, 24.704], [3.134, 7.262, 24.713], [4.937, 6.361, 19.083], [6.63, 5.891, 23.239], [1.512, 6.528, 18.855], [4.915, 7.281, 17.112], [3.222, 8.318, 17.801], [4.877, 4.778, 22.949], [6.626, 7.263, 24.708], [6.629, 2.011, 24.702], [9.971, 3.314, 20.426], [4.995, 1.137, 14.846], [4.876, 7.303, 22.753], [3.104, 1.0, 21.028], [4.877, 2.052, 22.748], [10.126, 2.01, 24.707], [1.379, 10.027, 22.948], [3.129, 0.642, 23.233], [1.376, 7.305, 22.758], [1.735, 9.133, 19.901], [8.382, 2.155, 20.627], [8.381, 8.555, 24.339], [3.166, 5.036, 19.294], [3.128, 9.704, 24.761], [1.376, 2.054, 22.751], [4.878, 3.303, 24.334], [10.131, 9.702, 24.764], [10.127, 7.26, 24.717], [1.216, 7.384, 20.707], [10.129, 5.893, 23.242], [1.245, 2.458, 20.532], [1.378, 3.305, 24.337], [6.631, 0.64, 23.233], [3.128, 5.893, 23.241], [6.467, 10.228, 19.338], [10.049, 8.67, 20.991], [3.139, 6.406, 21.004], [4.898, 1.108, 19.198], [6.571, 4.835, 19.348], [5.123, 7.555, 20.719], [4.803, 2.416, 20.667], [6.629, 4.451, 24.762], [6.897, 8.622, 20.62], [9.066, 8.444, 18.741], [4.584, 9.21, 19.823], [6.539, 8.198, 17.856], [10.129, 4.45, 24.764], [3.083, 0.001, 19.182], [3.127, 4.451, 24.764], [9.015, 1.225, 16.657], [7.09, 5.078, 14.053], [3.413, 0.482, 17.17], [4.872, 8.928, 15.818], [8.312, 2.723, 16.94], [9.587, 7.09, 12.628], [10.461, 6.646, 16.923], [6.555, 0.878, 21.097], [3.964, 8.866, 12.122], [4.475, 4.062, 14.748], [10.26, 10.057, 19.502], [3.068, 5.707, 17.08], [7.99, 7.364, 15.399], [7.797, 7.267, 13.399], [4.924, 0.173, 16.223], [3.025, 5.747, 14.661], [3.012, 3.597, 20.81], [4.991, 6.424, 15.248], [5.993, 4.743, 15.322], [0.67, 1.386, 12.089], [0.708, 9.258, 17.37], [0.956, 4.831, 17.07], [1.252, 1.046, 19.071], [1.658, 3.792, 18.648], [1.582, 7.787, 17.141], [8.221, 5.993, 18.965], [2.076, 7.565, 15.443], [4.811, 3.84, 19.054]]}, "structure_after_r2SCAN": {"cell_angstrom": [10.5, 10.5, 30.0], "elements": "O Si O O O O Si O O O Si O O Si O O Si Si Si O O Si O O O Si Si O Si O O O Si O O Si Si O O Si O Si O Si O O O O Si Si O O Si O O Si O O Si O O O O O O O Si O O O Si O O O Hf O O O O O Hf O O Hf O O Hf O O O Hf O O O Hf O O O Hf O Hf O O O O O O O O O O O Hf O O Hf Hf Hf O O Hf O O Hf Hf Hf Hf Hf Hf Hf O O O Hf Hf Hf O O O O O O Hf O O O O O Mo O O O O O Zr O O Zr Mo Zr O O Mo O O Zr O O Mo O O O", "tags": "0100100010110011011101001011001101001001100010000001001000010111011011111122122211121122122121122121112221121222221121222221212221111111211112121111111111111111111111111111", "positions_angstrom": [[7.891, 5.193, 6.374], [9.868, 1.584, 11.121], [6.822, 0.282, 8.104], [1.609, 0.13, 8.055], [2.221, 1.475, 10.068], [0.536, 1.276, 5.933], [8.693, 3.921, 7.038], [8.406, 7.182, 8.076], [3.205, 6.388, 12.575], [0.491, 7.145, 7.968], [8.472, 3.682, 10.075], [7.902, 2.152, 9.809], [2.058, 3.404, 5.424], [9.74, 7.282, 9.014], [10.143, 6.188, 10.2], [7.13, 9.297, 10.14], [4.563, 2.6, 8.313], [2.969, 7.687, 11.633], [3.676, 3.922, 10.825], [7.43, 4.704, 10.706], [5.439, 8.671, 7.808], [10.402, 7.432, 11.279], [3.94, 5.146, 5.286], [1.858, 6.798, 5.695], [2.989, 5.007, 9.845], [4.308, 0.776, 5.984], [6.064, 5.521, 10.926], [1.369, 7.963, 11.696], [6.03, 9.64, 8.958], [7.02, 7.79, 5.901], [5.994, 0.288, 11.955], [3.438, 0.816, 12.132], [7.302, 1.797, 8.37], [9.802, 8.502, 10.13], [4.41, 7.724, 5.54], [0.564, 7.515, 6.372], [7.418, 10.081, 11.578], [9.622, 7.086, 5.744], [4.414, 2.258, 5.236], [2.211, 1.728, 11.644], [8.721, 0.561, 11.626], [1.221, 1.483, 8.857], [6.127, 2.892, 8.411], [3.434, 6.524, 6.022], [4.959, 4.529, 11.614], [3.928, 3.719, 7.358], [5.436, 10.142, 5.627], [4.317, 1.161, 7.576], [8.194, 6.815, 6.495], [3.628, 3.622, 5.77], [8.135, 2.38, 7.086], [7.257, 2.933, 15.426], [0.884, 2.815, 6.354], [3.536, 6.479, 7.632], [10.271, 1.308, 9.545], [1.424, 10.497, 6.433], [8.848, 4.271, 8.599], [2.868, 0.084, 5.696], [5.616, 8.594, 6.191], [9.579, 3.213, 11.174], [0.703, 9.109, 6.114], [6.395, 6.747, 11.899], [2.626, 3.294, 11.895], [4.728, 10.125, 9.856], [10.112, 3.799, 6.265], [4.208, 2.747, 9.863], [3.808, 6.256, 9.193], [1.507, 2.741, 7.87], [5.404, 5.999, 9.504], [7.664, 9.076, 12.803], [4.52, 10.284, 11.484], [3.33, 7.524, 10.058], [6.787, 0.556, 16.904], [8.086, 3.032, 18.279], [10.519, 0.754, 22.88], [8.771, 10.138, 22.593], [10.577, 0.996, 20.776], [7.019, 9.816, 24.405], [8.77, 7.414, 22.401], [8.767, 2.164, 22.394], [8.981, 7.288, 17.034], [1.803, 4.371, 14.835], [6.737, 5.246, 16.753], [5.268, 8.668, 23.982], [10.531, 6.253, 20.753], [9.822, 3.782, 16.337], [1.768, 8.67, 23.986], [1.768, 4.891, 22.596], [8.797, 0.558, 18.989], [5.268, 10.139, 22.59], [8.768, 3.415, 23.98], [7.061, 3.521, 20.475], [8.769, 4.889, 22.594], [7.036, 6.182, 20.688], [8.91, 7.454, 20.24], [3.52, 2.123, 24.349], [3.523, 7.374, 24.358], [5.384, 6.43, 18.639], [7.018, 6.003, 22.884], [2.006, 6.667, 18.556], [5.744, 7.341, 16.652], [3.865, 8.119, 17.165], [5.266, 4.891, 22.594], [7.015, 7.375, 24.353], [7.018, 2.123, 24.347], [10.313, 3.408, 20.104], [5.269, 1.23, 14.544], [5.265, 7.415, 22.398], [3.501, 1.094, 20.681], [5.266, 2.164, 22.394], [10.515, 2.122, 24.352], [1.768, 10.14, 22.593], [3.518, 0.754, 22.878], [1.765, 7.417, 22.403], [2.165, 9.241, 19.587], [8.748, 2.218, 20.27], [8.77, 8.667, 23.984], [3.5, 5.081, 18.911], [3.517, 9.816, 24.406], [1.765, 2.167, 22.396], [5.267, 3.415, 23.979], [10.52, 9.814, 24.409], [10.516, 7.372, 24.362], [1.607, 7.499, 20.366], [10.518, 6.005, 22.887], [1.601, 2.566, 20.163], [1.767, 3.418, 23.982], [7.02, 0.752, 22.878], [3.517, 6.006, 22.886], [6.858, 10.269, 18.971], [10.449, 8.792, 20.694], [3.555, 6.499, 20.646], [5.287, 1.191, 18.841], [6.937, 4.875, 18.966], [5.494, 7.595, 20.314], [5.185, 2.499, 20.319], [7.018, 4.564, 24.407], [7.269, 8.702, 20.289], [9.611, 8.481, 18.447], [4.965, 9.248, 19.384], [7.111, 8.398, 17.6], [10.518, 4.563, 24.41], [3.486, 0.099, 18.851], [3.516, 4.564, 24.409], [9.436, 1.092, 16.336], [7.336, 5.014, 13.741], [3.864, 0.33, 16.816], [5.53, 8.949, 15.31], [8.6, 2.527, 16.597], [9.579, 7.088, 12.612], [10.825, 6.496, 16.599], [6.937, 0.96, 20.742], [3.955, 8.885, 12.117], [4.746, 3.878, 14.524], [10.694, 10.147, 19.18], [3.162, 5.524, 16.72], [7.94, 7.304, 15.369], [7.753, 7.229, 13.296], [5.365, 0.16, 15.834], [3.313, 5.538, 14.344], [3.371, 3.69, 20.47], [5.284, 6.263, 14.934], [6.28, 4.568, 15.028], [0.688, 1.396, 12.104], [1.27, 9.096, 17.022], [1.232, 4.654, 16.665], [1.653, 1.126, 18.698], [1.943, 3.825, 18.388], [2.187, 7.645, 16.77], [8.56, 6.101, 18.574], [2.359, 7.343, 15.016], [5.165, 3.905, 18.737]]}, "run_times": ["melt and quench of 2 cells with the learned potential PET-MAD, 64 runs (172 atoms): 2,144 to 6,633 s each on 4 vCPUs (AMD EPYC, Intel Xeon).", "r²SCAN relaxation, 127 runs (172 atoms): 118 to 975 s each on 16 vCPUs (AMD EPYC, Intel Xeon).", "HSE06 single point, 4 runs (172 atoms): 532 to 841 s each on 16 vCPUs (AMD EPYC)."]}